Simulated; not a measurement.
{"property": "capture of carriers at a defect's level", "host": "4H-SiC", "formula": "SiC", "space_group": "P6_3mc", "defect": "F on a site of C next to vanadium (V, which isn't a vacancy) on a site of Si", "symbol": "F_C–V_Si", "level": "(+3/+2)", "lies_on": "the quasi-cubic site of C and the quasi-cubic site of Si", "method": "Every value is calculated by DFT, and not measured, in our plane-wave PAW DFT code. Each is under its method's name: the screened hybrid HSE06; DD-r²SCAN, which is r²SCAN with a share of 1/ε∞ = 0.151 of unscreened exact exchange; the middle-range hybrid HISS; or plain r²SCAN, whose gap is too narrow. The cell has 160 sites, on r²SCAN's lattice, with a shifted 2×2×2 k-mesh and smooth cutoffs centred on 510 eV (HSE06 and HISS) and 570 eV (DD-r²SCAN and r²SCAN). Each charge's start came from a search of many sites, shapes and spins in r²SCAN and HSE06, on an earlier build. HSE06 relaxed those starts. To find two states that a downhill path joins, one charge's structure is then given the other charge and relaxed. Each method relaxed both states at those spins, and followed each along the line through the minima, with closed shells kept unpolarised. Lower electronic states were searched for at both minima's structures, and not at the other points. The points take a looser SCF tolerance than the default, which moved a test's energy by under 0.2 meV. Where the carrier leaves its orbital on the defect, the difference of the two curves is extended as a straight line. Levels have Kumagai and Oba's correction (Phys. Rev. B 89, 195205), and count from that method's own band edges. The ions beyond the cell are added, as a second vibration that a point charge displaces, to the relaxation energies, Huang–Rhys factors, light, barriers and cross-sections. Cross-sections follow Alkauskas, Yan and Van de Walle (Phys. Rev. B 90, 075202), on each method's anharmonic curves. All take HSE06's electron–phonon coupling with the bands within 26 meV of the edge, uncorrected for the cell's charge, and a point charge's Sommerfeld factor at HSE06's harmonic mean mass. That analysis is by our own code. There is no spin–orbit coupling, dispersion term, vibrational entropy or narrowing of the gap by vibrations.", "lab_check": {"result": "This kind missed most of the marks that were set before it was compared with measurements. Only its levels passed. The figures are HSE06's, mostly for Si, Ge and GaN, and no gate oxide or silicon nitride was checked.", "levels": "Passed in HSE06 and DD-r²SCAN, and missed in the other two. 55 of 57 were found, and missed by 0.13 eV on average (10% of the gap), and by up to 0.67. DD-r²SCAN's missed by 0.13, HISS's by 0.18 and r²SCAN's by 0.28. Differences within a host missed by 0.14 eV, which is 90% of their mean size, though those over 0.2 eV had the right sign in 93% of pairs. The only three in oxides (Ga₂O₃ and ZnO) were all about 0.4 eV too shallow (34 to 71% of their depth). HSE06's gaps of GaN and AlN are 8% too narrow, and the other hybrids' 5 to 16% too wide. Oxides' gaps may be further off.", "relaxation_energies": "Missed. 20 were too large by 0.17 eV on average (53% of the measured mean), as an offset and not a factor, and the other hybrids' were larger still. In GaN about 0.07 eV of that comes from how the measured ones are defined. Changes within a host were good to 28%, and those over 0.1 eV had the right sign in 96% of pairs. Ten phonon energies were 37% too low, largely as they leave out the ions beyond the cell.", "light": "Missed. All 16 energies were too low, by 0.45 eV on average (17%; DD-r²SCAN's missed by 12% and HISS's by 11%) and by up to 1.3 in ZnO, though changes over 0.2 eV within a host all had the right sign. Ten widths in GaN were within 11% on average, but their order was unreliable.", "cross_sections": "Missed badly. 30 of 44 got a value. The 16 that release under three times their relaxation energy were off by a median factor of 10, and by up to 10⁵. The other 14 were off by a median factor of about 6,000, and by up to 10¹⁰ or more, nearly all too low, as were all 7 at attractive centres.", "barriers": "Missed. The cross-sections' own had a value for only 11, which missed by 0.02 eV on average, or as much as their size. Of the 16 classical barriers on the curves, 8 were under 0.1 eV, and the rest were 0.12 to 2.3 eV. So a high barrier or a small cross-section here doesn't show that the real capture is slow."}, "known_error": "A random sample, of 69 levels of 25 defects, was repeated in HSE06 in a cell about twice as large, at one k-point. In gaps over 2 eV the levels moved by 0.3% of the gap on average, the relaxation energies by 1.5% of their mean and the barriers by 5% of theirs. In narrower gaps those were 1.3%, 7% and 27%, the last mostly in a few cases. Cross-sections typically moved under twofold, but at worst by over 10⁵ (in Ge). By the later, fuller set of those repeats, about one in nine distances between the minima, and one in seven Huang–Rhys factors, moved by 10% or more. Searching 26 crossings in all coordinates changed their barriers by about 20% of their mean, and lowered 5 by over 0.1 eV. In a small cell, VASP's HSE06 repeated 172 sums of the two relaxation energies to 0.3% of their mean in the wider gaps, and to 0.5% in the narrower. In one more it ended in another electronic state, and was 55% higher. A barrier that rests on an extended curve is rough. Searching 61 defects again, with three times the random moves, found a lower state at 7 of their 183 stable charges (4%).", "definitions": "Q is the mass-weighted distance along the straight line from the higher charge's minimum (x = 0) to the lower's (x = 1). A charge's relaxation energy is its energy at the other's structure above its own minimum. Its phonon energy is from the cell's curvature along Q about that minimum, and its Huang–Rhys factor counts the phonons in its relaxation. A barrier on the curves is the least classical energy at which the two states meet, with the carrier at its band's edge. Tunnelling or a crossing off the line can make a real activation energy far lower, and a repulsive centre's field adds to it. Marcus's is (released − λ)²/4λ, for the mean relaxation energy λ, where the two are within twofold. A capture is inverted if it releases more than the final charge's relaxation energy. Light's energies are vertical ones, between the level and that band's edge. They're given where they lie in the gap and both charges keep the carrier on the defect, and don't show that it glows. A width is at half height, for a Gaussian. It takes one vibration along the line for all those in the cell, and so is narrower than they would give wherever soft and stiff ones both take part. A cross-section is for direct capture by many phonons alone, into one final structure, and is the coefficient over √(3kT/m), with the density-of-states mass. It leaves out capture through excited or hydrogen-like states, other vibrations, Auger capture and light, so a real one can be far larger. The carrier is taken to be in its band, though many oxides trap holes by themselves. A host's atom between the sites, with an empty site beside it, has sometimes just swung aside by about 1 Å, with its bonds whole. A small v is a vacancy.", "notes_with_values_in_HSE06_unless_they_name_another_method": ["Some of these results are doubtful; see the notes after them."], "band_gap_eV": {"HSE06": 3.14, "DD-r²SCAN": 3.5, "HISS": 3.68, "r²SCAN": 2.61}, "level_above_valence_band_eV": {"HSE06": 0.48, "DD-r²SCAN": 0.51, "HISS": 0.41, "r²SCAN": 0.3}, "distance_between_the_minima_u½Å": {"HSE06": 5.13, "DD-r²SCAN": 5.0, "HISS": 4.99, "r²SCAN": 4.91}, "longest_move_of_an_atom_Å": {"HSE06": 0.69, "DD-r²SCAN": 0.67, "HISS": 0.67, "r²SCAN": 0.66}, "part_of_each_relaxation_energy_from_ions_beyond_the_cell_eV": 0.09, "states": [{"charge": 3, "net_spin_μB": 1, "structure_in_HSE06": "One F lies on a 4-fold site of C, with 3 Si at 1.82 to 2.29 Å. One V lies 0.81 Å from a 4-fold site of Si, with 4 C at 1.88 to 2.18 Å and 3 Si at 2.55 to 2.62 Å. Those two atoms are 2.82 Å apart.", "relaxation_energy_eV": {"HSE06": 0.62, "DD-r²SCAN": 0.59, "HISS": 0.63, "r²SCAN": 0.55}, "phonon_energy_meV": {"HSE06": 30, "DD-r²SCAN": 30, "HISS": 30, "r²SCAN": 29}, "Huang_Rhys_factor": {"HSE06": 18.0, "DD-r²SCAN": 18.0, "HISS": 19.0, "r²SCAN": 17.0}}, {"charge": 2, "net_spin_μB": 2, "structure_in_HSE06": "One F lies on a 4-fold site of C, with 3 Si at 1.86 to 2.35 Å and 1 V at 2.11 Å. One V lies on a 4-fold site of Si, with 3 C at 1.99 Å and 1 F at 2.11 Å. Those two atoms are 2.11 Å apart.", "relaxation_energy_eV": {"HSE06": 0.8, "DD-r²SCAN": 0.82, "HISS": 0.91, "r²SCAN": 0.68}, "phonon_energy_meV": {"HSE06": 27, "DD-r²SCAN": 28, "HISS": 28, "r²SCAN": 26}, "Huang_Rhys_factor": {"HSE06": 27.0, "DD-r²SCAN": 27.0, "HISS": 30.0, "r²SCAN": 23.0}}], "electron_capture": {"reaction": "F_C–V_Si(+3) + e⁻ → F_C–V_Si(+2)", "centre": "attractive", "energy_released_eV": {"HSE06": 2.67, "DD-r²SCAN": 2.99, "HISS": 3.27, "r²SCAN": 2.31}, "barrier_rests_on_an_extended_curve_in": "DD-r²SCAN and HISS", "barrier_on_the_curves_eV": {"HSE06": "not found, as too few points count", "DD-r²SCAN": "over 2.5", "HISS": "over 2.5", "r²SCAN": "not found, as the level stops moving"}, "Marcus's_barrier_eV": {"HSE06": 1.35, "DD-r²SCAN": 1.84, "HISS": 2.03, "r²SCAN": 1.17}, "emitted_light_eV": {"HSE06": 1.87, "DD-r²SCAN": 2.17, "HISS": 2.36, "r²SCAN": 1.63}, "its_width_at_0_K_eV": {"HSE06": 0.29, "DD-r²SCAN": 0.29, "HISS": 0.31, "r²SCAN": 0.28}, "doubts_on_the_cross_section": "An attractive centre often captures much faster through its hydrogen-like states.", "direct_multiphonon_cross_section_at_300_K_cm²": {"DD-r²SCAN": "under 1e-24", "HISS": "under 1e-24"}, "in_HSE06": {"coupling_eV_per_u½Å": 0.045, "coupling_taken_at": "F_C–V_Si(+2)", "Sommerfeld_factor_at_300_K": 28.0}}, "hole_capture": {"reaction": "F_C–V_Si(+2) + h⁺ → F_C–V_Si(+3)", "centre": "repulsive", "energy_released_eV": {"HSE06": 0.48, "DD-r²SCAN": 0.51, "HISS": 0.41, "r²SCAN": 0.3}, "barrier_on_the_curves_eV": {"HSE06": 0.03, "DD-r²SCAN": 0.01, "HISS": 0.06, "r²SCAN": 0.09}, "Marcus's_barrier_eV": {"HSE06": 0.02, "DD-r²SCAN": 0.01, "HISS": 0.04, "r²SCAN": 0.04}, "absorbed_light_that_frees_the_carrier_eV": {"HSE06": 1.27, "DD-r²SCAN": 1.33, "HISS": 1.32, "r²SCAN": 0.97}, "doubts_on_the_cross_section": "A point charge overstates the repulsion of so heavy or weakly screened a carrier.", "direct_multiphonon_cross_section_at_300_K_cm²": {"HSE06": 6.3e-20, "DD-r²SCAN": 1.2e-19, "HISS": 1.6e-20, "r²SCAN": 4.4e-21}, "its_range_among_the_hybrids_in_decades": 0.9, "in_HSE06": {"coupling_eV_per_u½Å": 0.006, "coupling_taken_at": "F_C–V_Si(+3)", "Sommerfeld_factor_at_300_K": 2.2e-05, "coefficient_at_300_K_cm³_per_s": 5.8e-13, "cross_section_cm²": {"150 K": 2.6e-21, "450 K": 2.7e-19}, "its_activation_energy_near_300_K_eV": 0.1}}, "agreement_between_methods": {"the_level_lies": {"in the gap's lower half": "HSE06, DD-r²SCAN, HISS and r²SCAN"}, "the_lower_barrier_on_the_curves_is": {"the hole's": "DD-r²SCAN and HISS"}, "the_electron's_capture_is": {"inverted": "HSE06, DD-r²SCAN, HISS and r²SCAN"}, "the_hole's_capture_is": {"not inverted": "HSE06, DD-r²SCAN, HISS and r²SCAN"}, "range_of_λ_among_the_hybrids_as_percent_of_its_mean": 9}, "atoms_in_HSE06": {"orbital_that_takes_the_carrier": "By Löwdin's projections at x = 0.5 and one k-point, which can make like atoms differ, it has 80% on V1 (mostly d), and 1% on the half of the atoms that is furthest from the defect.", "bonds_and_near_distances_that_change_most_Å_from_+3_to_+2": ["C4–V1 2.178 → 2.999", "F1–V1 2.820 → 2.109", "Si4–V1 2.555 → 3.016", "Si5–V1 2.576 → 3.015", "Si6–V1 2.615 → 3.018", "Si7–C4 2.022 → 1.909"], "columns": "atom | place at x = 0, in Å from the defect's middle | move to x = 1, in Å | moments at x = 0 and 1, in μB | Bader charges likewise", "nearest_atoms": ["F1 | -0.06 0.04 1.41 | -0.02 0.03 -0.03 | 0.00 0.03 | -0.93 -0.92", "V1 | 0.06 -0.04 -1.41 | 0.06 -0.01 0.69 | 0.91 1.82 | 1.64 1.55", "Si1 | -1.55 0.92 1.97 | -0.05 0.03 0.01 | 0.00 0.01 | 2.93 2.92", "C1 | -1.54 -1.01 -1.25 | 0.01 0.01 -0.02 | -0.02 0.01 | -2.48 -2.65", "C2 | 0.13 1.87 -1.26 | 0.00 0.00 -0.01 | 0.00 0.01 | -2.52 -2.65", "C3 | 1.77 -0.99 -1.27 | 0.01 -0.01 0.00 | 0.03 0.00 | -2.57 -2.65", "C4 | 0.13 -0.05 -3.58 | -0.01 0.00 -0.13 | 0.02 0.00 | -2.69 -2.83", "Si2 | 0.12 -2.12 2.02 | 0.00 -0.06 0.01 | 0.00 0.01 | 2.82 2.79", "Si3 | 1.93 1.00 2.02 | 0.04 0.02 0.01 | 0.00 0.01 | 2.81 2.79", "Si4 | -1.52 -1.00 -3.17 | 0.07 0.05 0.04 | 0.00 0.01 | 2.83 2.86", "Si5 | 0.13 1.85 -3.16 | -0.01 -0.09 0.02 | 0.01 0.01 | 2.84 2.86", "Si6 | 1.77 -0.99 -3.14 | -0.08 0.04 0.01 | 0.02 0.01 | 2.86 2.86", "Si7 | 0.12 -0.05 -5.61 | 0.00 0.00 -0.02 | 0.00 0.00 | 2.82 2.85"]}, "curves_in_HSE06": {"columns": "x | Q in u½Å | the cell's energy in eV above its own minimum, of F_C–V_Si(+3) | of F_C–V_Si(+2). Brackets mark a point that the curve leaves out, as one charge's electrons are changing their state there or before it, and a dash one that wasn't obtained.", "points": ["-0.69 | -3.53 | 2.829 | –", "-0.52 | -2.65 | 1.336 | (2.525)", "-0.37 | -1.90 | 0.626 | 1.671", "-0.27 | -1.40 | 0.304 | 1.296", "0.00 | 0.00 | 0.000 | 0.706", "0.17 | 0.86 | 0.060 | 0.533", "0.33 | 1.71 | 0.181 | 0.408", "0.50 | 2.57 | 0.298 | 0.288", "0.67 | 3.42 | 0.384 | 0.162", "0.83 | 4.28 | 0.447 | 0.051", "1.00 | 5.13 | 0.536 | 0.000", "1.29 | 6.64 | (0.982) | 0.274", "1.42 | 7.27 | (1.392) | 0.636", "1.58 | 8.09 | (2.250) | 1.455", "1.72 | 8.83 | (3.478) | 2.669"]}, "host_crystal": {"primitive_cell_Å": ["3.0779 0.0000 0.0000", "-1.5390 2.6655 0.0000", "0.0000 0.0000 10.0772"], "supercell_matrix": [[0, 4, 0], [2, -1, -1], [-5, -2, 0]], "nearest_image_Å": 12.3, "means_over_directions_in_r²SCAN": {"optical_permittivity": 6.64, "static_permittivity": 10.0, "mean_longitudinal_optical_phonon_meV": 121}, "masses_of_one_band_and_valley_in_HSE06": {"electron": {"density_of_states": 0.35, "harmonic_mean": 0.34}, "hole": {"density_of_states": 1.6, "harmonic_mean": 0.68}}}, "notes_on_the_results": {"notes_with_values_in_HSE06_unless_they_name_another_method": ["This F_C–V_Si(+2) lies 0.17 eV above the lowest that was found at that charge, which lies on the hexagonal site of C and the quasi-cubic site of Si. The level between the two charges' lowest states, which needs a change of site, is at 0.31 eV from the valence band's edge.", "In HSE06, DD-r²SCAN, HISS and r²SCAN an atom moves by over 0.6 Å, so one straight vibration describes the change only roughly.", "In r²SCAN the level stops moving along the line before it reaches the conduction band. An excited state, which an extended curve may follow, or other motions could still take it there, so this doesn't show that electrons are captured slowly."]}, "run_times": ["HSE06 relaxation and search for lower electronic states in our DFT code, 4 runs (160 atoms): 38 to 49 s each on one H100.", "HSE06 in our DFT code: both charges' relaxations, the points of both curves, and the searches for lower electronic states (160 atoms): 444 s on one H100.", "HSE06 relaxation of the perfect supercell, and band edges in the primitive cell, in our DFT code (160 atoms): 17 s on one H200.", "HSE06 electron–phonon couplings with the band edges in our DFT code (160 atoms): 246 s on one H100.", "DD-r²SCAN in our DFT code: both charges' relaxations, the points of both curves, and the searches for lower electronic states (160 atoms): 593 s on one H100.", "DD-r²SCAN relaxation of the perfect supercell, and band edges in the primitive cell, in our DFT code (160 atoms): 17 s on one H200.", "HISS in our DFT code: both charges' relaxations, the points of both curves, and the searches for lower electronic states (160 atoms): 507 s on one H100.", "HISS relaxation of the perfect supercell, and band edges in the primitive cell, in our DFT code (160 atoms): 24 s on one H200.", "r²SCAN in our DFT code: both charges' relaxations, the points of both curves, and the searches for lower electronic states (160 atoms): 2,923 s on 32 vCPUs (Intel Xeon 6975P-C).", "r²SCAN relaxation of the perfect supercell, and band edges in the primitive cell, in our DFT code (160 atoms): 28 s on 32 vCPUs (AMD EPYC)."]}